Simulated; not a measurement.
{"formula": "Cs2Al2Sb2O7", "space_group": "P-3m1", "property": "band gap", "method": {"name": "HSE06, without phonons or spin–orbit coupling, but for the values that name the coupling", "program": "dft"}, "notes": ["HSE06's band edges were sought on its k-mesh, at points where the ground state's bands lie at or near their edges, and where its own levels pointed to a narrower gap. So a place that symmetry doesn't fix is usually taken from those bands, and is only rough.", "The change that spin–orbit coupling makes to the gap is from HSE06 made self-consistent with it.", "Coordinates of k are in the reciprocal axes of the conventional cell."], "values": {"band_gap_eV": 4.72, "gap_type": "indirect", "valence_top_at": "near k = (0.17, 0.17, 0)", "conduction_bottom_at": "K", "least_direct_gap_eV": 4.82, "least_direct_gap_at": "K", "band_gap_with_spin_orbit_eV": 4.72, "least_direct_gap_with_spin_orbit_eV": 4.81}, "structure": {"cell": {"a": 5.726, "c": 8.96}, "sites": [["Cs", "2d", "1/3", "2/3", 0.4024], ["Al", "2c", 0, 0, 0.1906], ["Sb", "2d", "1/3", "2/3", 0.8546], ["O", "1a", 0, 0, 0], ["O", "6i", 0.1671, 0.8329, 0.7372]], "relaxed_in": "r²SCAN", "starting_structure": "a calculated one from the Materials Project"}, "ground_state": {"method": "r²SCAN", "program": "dft", "energy_above_hull_meV_per_atom": 0, "band_gap_eV": 4.02, "band_gap_with_spin_orbit_eV": 4.02, "magnetic_order": "none"}, "notes_on_the_results": {"on_the_method": {"known_error": "In our tests on crystals other than halides to which it gave 4 to 6 eV, HSE06 missed 14 measured band gaps by 0.4 eV on average, nearly always too narrow, and 28 edges of absorption by as much, either way."}}, "run_times": {"this_property": ["HSE06 single point with band energies, 2 runs (13 atoms): 11 s (18 k-points, bands at 2 k-points) and 17 s (36 k-points, bands at 5 k-points) on 16 vCPUs (AMD EPYC).", "HSE06+SOC single point with band energies (13 atoms, 18 k-points, bands at 2 k-points): 64 s on 16 vCPUs (AMD EPYC).", "Together these used 25 vCPU-minutes."]}}